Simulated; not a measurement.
{"formula": "Er4Ni13C4", "space_group": "Cmmm", "property": "orbital make-up of the electronic states", "method": {"name": "r²SCAN, with Löwdin's projections of the states", "program": "our DFT code", "known_error": "In our tests on 61 crystals, our DFT code and VASP agreed within 0.05 eV on a centre and 1 point on a share nine times in ten, but another choice of orbitals often changes a share by 10 to 60% of itself, and typically moves a centre by 0.1 eV, or by 0.3 for an early metal's d and 0.7 for a metal's p."}, "notes": ["Our DFT code projects the states on free atoms' orbitals, made orthogonal by Löwdin's method, and our own script averages over energy, so counts and shares are approximate.", "A shell's centre is the mean energy of the middle 80% of its filled states, over all its element's atoms, and its marks are the means around their 10% and 90% points. Its count includes its share of the bonds, so a formally empty shell has one too.", "Energies are from the Fermi level, and states are counted down to −12 eV, or −17 for Er 5d and C 2p. A shell may have gaps between its marks, so its centre is a mean and needn't be a level. Weight in a distant band can pull a mark far out, and the centre too.", "Densities of states are of both spins, and are converged to about 5%, except beside narrow peaks and in dips. Those at the Fermi level are averaged over about 0.1 eV, so beside a steep edge they take in its tail.", "The rest of the states lies in shells that aren't named, such as most elements' outer s, or in no orbital, as between the atoms. Most metals' empty p shells aren't projected on, so their neighbours' counts and shares take in part of that weight.", "The d shell of Er is wide enough to take in part of the neighbours' states, so its weight in the filled states and at the Fermi level can be too high.", "The remaining notes are on the crystal's structure and ground state.", "Er is calculated as trivalent, with its 4f electrons held in the core, so their moment and levels are left out. Its PAW file is pslibrary's, regenerated with an added f projector that was set by agreement with VASP."], "values": {"filled_shells": {"Er 5d": {"electrons_per_atom": 2.2, "centre_eV": -2.95, "lower_mark_eV": -6.3, "upper_mark_eV": -0.8}, "Ni 3d": {"electrons_per_atom": 8.8, "centre_eV": -2.19, "lower_mark_eV": -3.9, "upper_mark_eV": -0.9}, "C 2p": {"electrons_per_atom": 3.5, "centre_eV": -5.68, "lower_mark_eV": -8.0, "upper_mark_eV": -2.0}}, "states_at_the_fermi_level_per_eV_per_atom": 0.47, "mean_states_per_eV_per_atom_in_ranges_from_the_fermi_level": {"−1.5 to 0 eV": 1.2, "−0.3 to 0 eV": 0.47, "0 to 0.3 eV": 0.5, "0 to 1.5 eV": 0.42}, "shares_at_the_fermi_level_percent": {"Ni 3d": 68, "Er 5d": 10, "C 2p": 9, "the rest": 13}, "states_at_the_fermi_level_per_eV_per_atom_of_its_element": {"Er 5d": 0.25, "Ni 3d": 0.51, "C 2p": 0.23}}, "structure": {"cell": {"a": 11.588, "b": 11.842, "c": 3.81}, "sites": [["Er", "4g", 0.1523, 0, 0], ["Er", "4i", 0, 0.3128, 0], ["Ni", "2c", 0.5, 0, 0.5], ["Ni", "4e", 0.25, 0.25, 0], ["Ni", "4g", 0.3769, 0, 0], ["Ni", "8q", 0.1073, 0.1774, 0.5], ["Ni", "8q", 0.1825, 0.392, 0.5], ["C", "4f", 0.25, 0.25, 0.5], ["C", "4j", 0, 0.0573, 0.5]], "relaxed_in": "r²SCAN", "starting_structure": "a calculated one from the Materials Project"}, "ground_state": {"method": "r²SCAN", "program": "our DFT code", "energy_above_hull_meV_per_atom": 0, "magnetic_order_without_4f_moments": "none"}, "notes_on_the_results": {"notes": ["Within 1.5 eV of the Fermi level the density of states, per eV and atom and averaged over about 0.1 eV, is highest (2.20) at the lower end of that range. Within 1.5 eV of the Fermi level it is lowest (0.31) at +1.05 eV."]}, "run_times": {"this_property": ["Our DFT code, r²SCAN single point with density of states (21 atoms, 225 k-points, 1,088-point k-mesh for the density of states): 98 s on 16 vCPUs (AMD EPYC)."]}}